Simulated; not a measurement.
{"formula": "Ni2CrTi3(PO4)6", "space_group": "R3", "property": "lattice thermal conductivity", "of": {"temperature_K": 300}, "method": {"name": "the phonons' Boltzmann equation with three-phonon, four-phonon and isotope scattering but none by spins, and wave-like tunnelling between branches, on forces from r²SCAN+U", "program": "The DFT code, phono3py 4.13 and FourPhonon 1.3, with our own scripts for the force constants", "known_error": "In our test of r²SCAN near 300 K on 44 crystals that are bonded in three dimensions, it lay typically 13% above single crystals' measured values and 50% above polycrystals', and one in ten was off by a factor of 2. None of those was a metal or a magnet, or held hydrogen."}, "notes": ["The crystal is taken as perfectly ordered, and any mixing of its elements on one kind of site, as in a solid solution, would usually lower the conductivity, and greatly if their masses differ widely.", "The conductivity is a mean over directions, for the perfect lattice as it is at 0 K, whether or not that survives to this temperature.", "The force constants were fitted to the forces in 88 randomly displaced supercells, with Born charges found by perturbation theory with PBEsol+U, on the crystal as relaxed in that, with a U of 2.8 eV on Cr, 6.2 eV on Ni and 4 eV on Ti.", "The forces are those of the ferrimagnetic state that was calculated, at 0 K. Heat that the spins carry is left out, and so is their scattering of phonons. That scattering would lower the lattice's part, above all where the spins are disordered. In our test at 300 K, MnF₂, MnO and MnTe, and NiO and Fe₂O₃ with a U, came out at 0.7 to 1.4 times their measured conductivities, but Cr₂O₃ at 3.4 times.", "The strongest bonds set the cubic forces' share, which says little of a loosely held atom.", "The carriers' medians are weighted by the heat that each mode carries, and that of the free path needn't be the product of the other two. These medians follow whichever modes still carry the heat, so more scattering can raise them.", "Branches are counted from the lowest at each wavevector.", "The phonons' mesh has 225 wavevectors, and a listed mode's share of the heat is that of all its equivalent wavevectors together. The modes nearest Γ also stand for the longer waves that the mesh misses, so their shares, and those of the lowest frequencies, depend on the mesh. The four-phonon rates are sampled at random, so the lifetime and share of a mode that is scattered mostly that way can be far off.", "Tunnelling between branches is in the conductivity, and is left out of the shares of the heat and of the medians.", "An element's sites are numbered in the order in which the structure lists them.", "The heat capacity and the diffusivity too are the vibrations' alone.", "Wavevectors q are in the reciprocal axes of the conventional cell.", "The remaining notes are on the crystal's structure and ground state.", "In our tests on oxides, the gap in r²SCAN with a U missed measured ones by 0.5 eV on average, and was about as often too wide as too narrow.", "r²SCAN+U can choose the wrong magnetic order, or give one to a crystal that really has none."], "caution": "Some of these results are doubtful; see the notes after them.", "values": {"conductivity_W_per_m_K": 3.3, "conductivity_by_axis_W_per_m_K": {"a": 3.4, "b": 3.4, "c": 3.1}, "isotopically_pure_conductivity_W_per_m_K": 3.3, "conductivity_in_100_nm_grains_W_per_m_K": 2.5, "conductivity_by_axis_within_one_100_nm_grain_W_per_m_K": {"a": 2.5, "b": 2.5, "c": 2.4}, "frequency_below_which_heat_is_carried_in_100_nm_grains_cm-1": {"50%": 76, "90%": 217}, "percent_of_heat_by_the_lowest_three_branches_in_100_nm_grains": 64, "lattice_thermal_diffusivity_mm2_per_s": 1.5, "isochoric_heat_capacity_MJ_per_m3_K": 2.25, "heat_carriers": {"median_free_path_nm": 37, "median_speed_km_per_s": 3.9, "median_lifetime_ps": 8.1, "percent_of_heat_capacity_that_carries_half_the_heat": 0.39}, "frequency_below_which_heat_is_carried_cm-1": {"50%": 60, "90%": 185}, "percent_of_heat_by_frequency_cm-1": {"0 to 50": 44, "50 to 100": 33, "100 to 150": 7, "150 to 200": 8, "200 to 250": 3, "250 to 300": 1, "over 300": 4}, "percent_of_heat_by_branch": {"1": 25, "2": 38, "3": 12, "4": 2, "5": 1, "6": 1, "7 to 108": 22}, "modes_that_carry_the_most_heat": [{"branch": 2, "at": "q = (1/5, 0, 0)", "equivalent_wavevectors": 6, "frequency_cm-1": 40, "speed_km_per_s": 4.4, "lifetime_ps": 33, "percent_of_heat": 12.9}, {"branch": 2, "at": "q = (1/5, 0, 1/3)", "equivalent_wavevectors": 6, "frequency_cm-1": 47, "speed_km_per_s": 4.2, "lifetime_ps": 18, "percent_of_heat": 5.4}, {"branch": 2, "at": "q = (0, 1/5, 1/3)", "equivalent_wavevectors": 6, "frequency_cm-1": 45, "speed_km_per_s": 4.1, "lifetime_ps": 20, "percent_of_heat": 5.4}, {"branch": 1, "at": "q = (1/5, 0, 1/3)", "equivalent_wavevectors": 6, "frequency_cm-1": 45, "speed_km_per_s": 4.0, "lifetime_ps": 19, "percent_of_heat": 5.0}, {"branch": 3, "at": "q = (1/5, 0, 0)", "equivalent_wavevectors": 6, "frequency_cm-1": 74, "speed_km_per_s": 7.2, "lifetime_ps": 4.6, "percent_of_heat": 4.9}, {"branch": 1, "at": "q = (0, 1/5, 1/3)", "equivalent_wavevectors": 6, "frequency_cm-1": 44, "speed_km_per_s": 4.1, "lifetime_ps": 18, "percent_of_heat": 4.9}, {"branch": 1, "at": "q = (1/5, 0, 0)", "equivalent_wavevectors": 6, "frequency_cm-1": 37, "speed_km_per_s": 3.7, "lifetime_ps": 12, "percent_of_heat": 3.5}, {"branch": 2, "at": "q = (0, 1/5, 2/3)", "equivalent_wavevectors": 6, "frequency_cm-1": 60, "speed_km_per_s": 3.8, "lifetime_ps": 18, "percent_of_heat": 3.1}], "heat_capacity_weighted_anharmonic_linewidth_percent_of_frequency": 2.1, "cubic_forces_at_classical_thermal_displacements_percent_of_harmonic": 14, "four_phonon_percent_of_heat_carrying_phonons_scattering": 16, "tunnelling_percent_of_conductivity": 22}, "structure": {"cell": {"a": 8.557, "c": 20.362}, "sites": [["Ni", "3a", 0, 0, -0.0002], ["Ni", "3a", 0, 0, 0.4987], ["Cr", "3a", 0, 0, 0.6388], ["Ti", "3a", 0, 0, 0.1448], ["Ti", "3a", 0, 0, 0.3579], ["Ti", "3a", 0, 0, 0.8545], ["P", "9b", 0.0037, 0.2946, 0.7476], ["P", "9b", 0.001, 0.7022, 0.2508], ["O", "9b", 0.0056, 0.8001, 0.3127], ["O", "9b", 0.0184, 0.1967, 0.8088], ["O", "9b", 0.0114, 0.8338, 0.9231], ["O", "9b", 0.0218, 0.1901, 0.4261], ["O", "9b", 0.1364, 0.4717, 0.3528], ["O", "9b", 0.1481, 0.677, 0.857], ["O", "9b", 0.1698, 0.4878, 0.7424], ["O", "9b", 0.1688, 0.6837, 0.2393]], "relaxed_in": "r²SCAN+U (U = 2.4 eV on Ni, 1 eV on Cr and 1.4 eV on Ti)", "starting_structure": "a calculated one from the Materials Project"}, "ground_state": {"method": "r²SCAN+U", "program": "dft", "energy_above_hull_meV_per_atom": 16, "magnetic_order": "ferrimagnetic", "kind_of_order_is_decided_in_this_method": false}, "notes_on_the_results": {"notes": ["Those differ slightly, which adds to the error of any difference between the runs, and can by itself fail a check.", "The conductivity would be 20% higher without four-phonon scattering, and unchanged in the relaxation-time approximation.", "Our own correction for the longest sound waves, which phono3py's mesh samples poorly, gives 15% of the conductivity.", "The grains' walls are taken to scatter every phonon. The conductivity in grains includes 0.74 W/(m K) of tunnelling, which was calculated again with the walls' scattering added to the modes' widths. The values by axis within one grain include tunnelling.", "Tunnelling isn't calculated again for the mean values without four-phonon scattering and with one isotope of each element, but is held at 0.74 W/(m K).", "By the fitted force constants, the lowest optical mode at Γ is 103 cm⁻¹, with 82% of its kinetic energy on O (32% on O2 and 27% on O5); and the lowest mode of the waves that double the cell, at q = (1/2, 0, 1/2), is 69 cm⁻¹, with 57% of its kinetic energy on O (13% on O6 and 12% on O1), 15% on P (12% on P2), 12% on Ti and 11% on Ni. A mode can be low because its atoms are heavy, so these shares needn't show which atom is held most loosely.", "A separate calculation of its harmonic spectrum, by frozen waves, found no imaginary mode at its own wavevectors.", "The remaining notes are on the crystal's structure and ground state.", "The lowest calculated mixture of competing phases rests on the fitted energy of Ni, with which that metal's compounds are usually off by 0.1 eV for each of its atoms, and seldom by over 0.3. Alloys and other metal-rich compounds of Ni are left out in r²SCAN+U, and one of them might lower the mixture.", "The magnetic order is undecided, since the lowest states are too close to rank with confidence.", "The gap depends on the order: in r²SCAN+U and on the same k-points, another state, with opposed spins and no net moment, has a gap that is 0.05 eV wider."]}, "run_times": {"this_property": ["Drawing of randomly displaced supercells: 9 s on 4 vCPUs (AMD EPYC).", "r²SCAN+U single point, 76 runs (spin-polarised): from 29 s (108 atoms, 4 k-points) to 16 min (180 atoms, 4 k-points) on 16 vCPUs, summing to 5.8 h.", "r²SCAN+U single point, 18 runs (spin-polarised): from 4.3 min (144 atoms, 4 k-points) to 58 min (180 atoms, 4 k-points) on 16 vCPUs, summing to 7.0 h.", "r²SCAN+U single point, 2 runs (180 atoms, 4 k-points, spin-polarised): 1.8 to 3.4 h each on 32 vCPUs (Intel Xeon).", "r²SCAN+U single point, with its SCF unconverged, 2 runs (180 atoms, 4 k-points, spin-polarised): 14 to 37 min each on 16 vCPUs.", "PBEsol+U single point, 2 runs (36 atoms, 3×3×3 k-mesh, spin-polarised): 36 to 50 s each on 4 vCPUs (Intel Xeon).", "PBEsol+U single point (36 atoms, 98 k-points, spin-polarised): 14 s on 16 vCPUs (AMD EPYC).", "PBEsol+U search for the lowest filling of the orbitals (36 atoms, 9 k-points, spin-polarised, light settings): 3.0 min on 4 vCPUs (Intel Xeon).", "PBEsol+U relaxation (36 atoms, 3×3×3 k-mesh, spin-polarised, 8 steps): 19 s on 16 vCPUs (AMD EPYC).", "PBEsol+U single point with band energies, 3 runs (36 atoms, 98 k-points, spin-polarised): from 64 s (bands at 40 k-points) to 81 s (bands at 30 k-points) on 16 vCPUs (Intel Xeon), summing to 3.5 min.", "PBEsol+U DFPT permittivity and Born charges with their ground state (36 atoms, 50 k-points, further k-points of its own for the field's response, spin-polarised): 3.6 min on 16 vCPUs (Intel Xeon).", "phono3py and FourPhonon, phonon Boltzmann transport with three-phonon scattering and randomly sampled four-phonon processes, after a fit of force constants to given forces (36 atoms, 225 three-phonon q-points): 16 min on 16 vCPUs (AMD EPYC).", "Together these used 390 vCPU-hours."]}}